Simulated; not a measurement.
{"subject": "A step of wet etching: the Si–Ge bond of Si(GeH₃)(OH)₂–GeH₃, attacked in water by H₂SO₅, as an oxidant, with 3 further water molecules", "context": "The cluster is a free molecule that stands for one site of SiGe, with no lattice to hold it. The etchant is met in sulfuric acid with H₂O₂. Clusters and etchants are crossed systematically, so this needn't be a workable etch, and one step's rate isn't a film's etch rate.", "cluster_smiles": "O[Si:1](O)([GeH3])[GeH3:2]", "etchant_smiles": "[OH:3][O:4]S(O)(=O)=O", "numbered_atoms": "1 is the centre, 2 leaves it, and 3 or an atom like it attacks, and parts from 4. Protons on N, O, S and halogens are free to move, so the names are of the starting forms.", "total_charge": 0, "method": {"search": "A learned potential (OrbMol-v2), with a correction for the solvent that we fitted to DFT, searched at random for the complexes, intermediates and saddles, with protons passing directly or by way of the other molecules. It kept only paths on which the named etchant breaks the named bond, though a water may bind the centre too, and which leave the cluster's other bonds whole. So an attack by another of the molecules, on another bond or on a capping group may be faster. Most of that search ran on a quicker network that we taught to copy the potential, which then refined the lowest. A further search sought only a 1,2-shift, in which the oxidant's O binds one end of the bond, and the other end moves on to it as the oxidant splits. All structures are closed shells, so no path by way of radicals, or of the solid's own electrons and holes, was searched.", "structures_and_vibrations": "B3LYP-D4 in PySCF, in a C-PCM continuum of water with SMD's radii (but at least 2 Å for metals), then converged the lowest candidates, followed each saddle downhill to both its ends by relaxations in short steps, and gave the vibrations, by differences of its forces. Its basis is def2-SVP on H to F, and def2-TZVP on heavier atoms without the main groups' f functions, with diffuse functions on N, chalcogens and halogens. Every structure, vibration and energy here is from DFT or beyond. ", "energies": "Final energies are single points by PySCF, in the def2-TZVPD basis with density fitting, in SMD's continuum of water at 25 °C, with SMD18's radii for Br and I and at least 2 Å for each metal. Elements past Kr have def2's scalar-relativistic core potentials, and there is no other relativity, no spin–orbit coupling and no counterpoise correction. The second continuum is C-PCM, with 1.2 times the van der Waals radii (1.32 Å for H, and at least 2.4 Å for metals) and no surface tensions. The values in a vacuum are on the same structures. There most ions with two or more negative charges don't bind their last electrons, which only the basis holds in. CCSD(T) is a composite estimate of its basis limit in a vacuum, with ωB97M-V's solvation energy added: Hartree–Fock in quadruple zeta, MP2's correlation extrapolated from triple and quadruple zeta (both by PySCF), and Psi4's DLPNO-CCSD(T) less its local MP2 in triple zeta, with its normal cut-offs, but for a tight one on pairs and looser ones on triples. The bases are jun-cc-pV(n+d)Z for H, B to F and Al to Cl, cc-pwCVnZ for the d block, and aug-cc-pwCVnZ less its highest diffuse shell for the heavier p block, with core potentials from Cu on. The d block's outer cores and the heavier p block's d shells are correlated, and other cores are frozen. On 14 small reactions of ours, the local approximation was 0.014 eV (0.6% of their mean size) from canonical CCSD(T) on average, and at most 0.04 eV (3%), and bound every complex a little too weakly.", "charges_and_bond_orders": "Charges, Wiberg's bond orders (both in intrinsic atomic orbitals) and frontier levels are ωB97M-V's in SMD. Atoms are numbered by their lines in that point's own structure, and angles are in degrees.", "free_energies": "A free energy adds to each method's energy the zero-point and thermal terms of a rigid rotor and harmonic oscillator, with Grimme's free-rotor entropy for soft modes, at 1 mol/L. Each state is the lowest arrangement that was found for it, with no symmetry number or entropy of conformers, so values are for one bond. Changes of conformer and of hydrogen bonds, the moves of protons away from an intermediate's centre or within the reactants' and products' complexes, and a metal's uptake of water are all taken to be fast.", "barriers_and_rates": "The barrier is the largest rise in free energy along the path, from the separate reactants, their complex, or any intermediate that is reached before that rise's top. B3LYP-D4, with estimated thermal terms, judges which minima off the path are so reached. But where such a minimum seemed deep enough to raise the barrier, and its way in lay within about 30 kJ/mol of that top, ωB97M-V at 25 °C settles it for all methods. Every method's barrier is along the path that is lowest by ωB97M-V, which needn't be its own lowest. Rates are Eyring's, with no tunnelling or recrossing. The continuum is that of pure water at 25 °C at every temperature, which is a rough stand-in for a hot or concentrated bath, and its own entropy is counted in the energy. Bringing molecules together costs a gas's entropy here, so a barrier from the separate reactants probably grows too fast with temperature, by roughly 15 kJ/mol in 100 K, and these rates give no reliable activation energy."}, "known_errors": "These calculations missed their check against measurements, in every method. On 31 measured rates of molecules in water, ωB97M-V's barriers are 13 kJ/mol (17%) off on average, which is over a hundredfold in rate. It orders 49 of 53 clearly different pairs of molecules' rates rightly, but its differences are about as far off as the measured ones are large. Against 19 etch rates of Si, Ge and their compounds, each taken as one site's barrier, it's 27 kJ/mol (30%) off, and orders only 16 of 21 clear pairs rightly, so it doesn't predict selectivities. Its 22 activation energies are 30 kJ/mol (51%) too low on average. No molecule tested an oxidation, fluoride's attack on Si, or any bond of Si or Ge but Si–O, and nothing tested HfO₂, ZrO₂, a low-k film or any III–V compound but AlN. For bonds of Ge, ωB97M-V rightly makes SiGe slower than Si in TMAH, but with a barrier 40 kJ/mol (46%) too high. That of Ge in H₂O₂ is 57 (83%) too high, which wrongly makes it slower than Si there, though it really etches far faster. In our oxidations by peroxides, ωB97M-V is on average 14 kJ/mol (about 12% of the barrier) above CCSD(T) at 100 highest saddles whose O–O is over 1.7 Å, by up to 49, but on average level with it at 292 shorter ones. So a barrier with a long O–O is probably too high, and its choice between two mechanisms with unlike O–O lengths is unreliable. The products' complex is the lowest oxidised form that was found, which may lie further steps beyond the last saddle. In our own tests, three new searches in place of the one, with an earlier and less thorough way of following them up, moved 102 barriers by 4 kJ/mol (6%) on average, 13 of them by over 10, and by at most 26. Converging and vibrating the structures again in a triple-zeta basis on every atom moved 21 smaller cases' barriers by 1.2 kJ/mol (1.4%) on average, and by at most 4. The forces leave out the grid's response. Adding it, on a finer grid, moved 34 structures' free energies by 0.3 kJ/mol on average (0.4% of a typical barrier), and by at most 3.", "separate_reactants": {"about": "The zero of every level is the cluster alone at 1 mol/L, and the etchant together with its waters at 1 mol/L, each in the continuum. That leaves out the coming together of HSO₅⁻ and H₃O⁺ from a dilute bath, whose free energy is +20 kJ/mol by ωB97M-V at 1 mol/L, from three waters round each.", "cluster": {"centre": "Si2", "centre's_charge": 1.14, "centre's_neighbours": [{"atoms": "Si2–Ge5", "group": "GeH₃, which leaves", "length_ang": 2.399, "bond_order": 0.91, "charge": 0.15}, {"atoms": "Si2–O1", "group": "OH", "length_ang": 1.664, "bond_order": 0.75, "charge": -0.91, "hydrogen_bonds_accepted": 0, "angle_from_the_leaving_atom": 110}, {"atoms": "Si2–O3", "group": "OH", "length_ang": 1.664, "bond_order": 0.75, "charge": -0.91, "hydrogen_bonds_accepted": 0, "angle_from_the_leaving_atom": 110}, {"atoms": "Si2–Ge4", "group": "GeH₃", "length_ang": 2.386, "bond_order": 0.94, "charge": 0.19, "angle_from_the_leaving_atom": 115}], "highest_filled_eV": -9.09, "lowest_empty_eV": 0.843}, "etchant_with_its_waters": {"molecules": "HSO₅⁻ + H₃O⁺ + 2 H₂O", "highest_filled_eV": -10.793}}, "mechanism": "oxidation in several steps", "lowest_path_found": [{"point": "the reactants' complex", "molecules": "HSO₅⁻ + Ge₂SiH₈O₂ + H₃O⁺ + 2 H₂O", "free_energy_at_25_C_kJ_per_mol": {"ωB97M-V": 11.5, "PBE0-D3(BJ)": 3.3, "r²SCAN-D4": 5.3, "LC-ωPBE-D3(BJ)": 8.6, "ωB97M-V in C-PCM": 11.6}, "energy_without_thermal_terms_by_ωB97M-V_kJ_per_mol": -49.2, "centre": "Si2", "centre's_charge": 1.11, "centre's_neighbours": [{"atoms": "Si2–Ge5", "group": "GeH₃, which leaves", "length_ang": 2.395, "bond_order": 0.93, "charge": 0.18}, {"atoms": "Si2–O1", "group": "OH", "length_ang": 1.666, "bond_order": 0.73, "charge": -0.88, "hydrogen_bonds_accepted": 1, "angle_from_the_leaving_atom": 105}, {"atoms": "Si2–O3", "group": "OH", "length_ang": 1.667, "bond_order": 0.75, "charge": -0.87, "hydrogen_bonds_accepted": 1, "angle_from_the_leaving_atom": 110}, {"atoms": "Si2–Ge4", "group": "GeH₃", "length_ang": 2.391, "bond_order": 0.93, "charge": 0.19, "angle_from_the_leaving_atom": 117}], "imaginary_modes_counted_as_real_per_cm": ["52i"]}, {"point": "saddle 1", "what": "Between the two ends of its descents, Si2–O6 forms and H23 moves from O6 to O13.", "unstable_mode_per_cm": "31i", "that_mode_mostly_changes": ["Si2–O6"], "free_energy_at_25_C_kJ_per_mol": {"ωB97M-V": 54.8, "PBE0-D3(BJ)": 56.5, "r²SCAN-D4": 54.1, "LC-ωPBE-D3(BJ)": 54.5, "ωB97M-V in C-PCM": 54.3}, "energy_without_thermal_terms_by_ωB97M-V_kJ_per_mol": 5.0, "centre": "Si2", "centre's_charge": 1.09, "centre's_neighbours": [{"atoms": "Si2–Ge5", "group": "GeH₃, which leaves", "length_ang": 2.398, "bond_order": 0.92, "charge": 0.19}, {"atoms": "Si2–O1", "group": "OH₂", "length_ang": 1.827, "bond_order": 0.48, "charge": -0.7, "hydrogen_bonds_accepted": 0, "angle_from_the_leaving_atom": 99}, {"atoms": "Si2–O3", "group": "OH", "length_ang": 1.644, "bond_order": 0.79, "charge": -0.9, "hydrogen_bonds_accepted": 0, "angle_from_the_leaving_atom": 118}, {"atoms": "Si2–Ge4", "group": "GeH₃", "length_ang": 2.401, "bond_order": 0.92, "charge": 0.19, "angle_from_the_leaving_atom": 119}, {"atoms": "Si2–O6", "group": "OH(O)", "length_ang": 2.356, "bond_order": 0.18, "charge": -0.4, "hydrogen_bonds_accepted": 0, "angle_from_the_leaving_atom": 86}], "other_changing_bonds": [{"atoms": "O6–H23", "length_ang": 1.042, "bond_order": 0.62}, {"atoms": "O13–H23", "length_ang": 1.487, "bond_order": 0.21}], "other_imaginary_modes_counted_as_real_per_cm": ["16i"]}, {"point": "intermediate 1", "what": "an adduct", "molecules": "Ge₂SiH₉SO₇⁻ + H₃O⁺ + 2 H₂O", "free_energy_at_25_C_kJ_per_mol": {"ωB97M-V": 46.0, "PBE0-D3(BJ)": 45.8, "r²SCAN-D4": 39.4, "LC-ωPBE-D3(BJ)": 47.1, "ωB97M-V in C-PCM": 52.6}, "energy_without_thermal_terms_by_ωB97M-V_kJ_per_mol": -10.6, "centre": "Si2", "centre's_charge": 1.11, "centre's_neighbours": [{"atoms": "Si2–Ge5", "group": "GeH₃, which leaves", "length_ang": 2.398, "bond_order": 0.91, "charge": 0.17}, {"atoms": "Si2–O1", "group": "OH₂", "length_ang": 2.052, "bond_order": 0.31, "charge": -0.71, "hydrogen_bonds_accepted": 0, "angle_from_the_leaving_atom": 90}, {"atoms": "Si2–O3", "group": "OH", "length_ang": 1.662, "bond_order": 0.76, "charge": -0.91, "hydrogen_bonds_accepted": 0, "angle_from_the_leaving_atom": 117}, {"atoms": "Si2–Ge4", "group": "GeH₃", "length_ang": 2.407, "bond_order": 0.89, "charge": 0.18, "angle_from_the_leaving_atom": 122}, {"atoms": "Si2–O6", "group": "O(O)", "length_ang": 1.831, "bond_order": 0.49, "charge": -0.5, "hydrogen_bonds_accepted": 1, "angle_from_the_leaving_atom": 96}]}, {"point": "saddle 2", "what": "Between the two ends of its descents, Ge5–O6 forms, Si2–Ge5 breaks, O6–O7 breaks, H23 moves from O1 to O9 and H30 moves from O12 to O14.", "unstable_mode_per_cm": "401i", "that_mode_mostly_changes": ["O6–O7", "Ge5–O6"], "free_energy_at_25_C_kJ_per_mol": {"ωB97M-V": 78.9, "PBE0-D3(BJ)": 68.2, "r²SCAN-D4": 43.4, "LC-ωPBE-D3(BJ)": 89.6, "ωB97M-V in C-PCM": 79.8}, "energy_without_thermal_terms_by_ωB97M-V_kJ_per_mol": 30.0, "centre": "Si2", "centre's_charge": 1.21, "centre's_neighbours": [{"atoms": "Si2–Ge5", "group": "GeH₃, which leaves", "length_ang": 2.467, "bond_order": 0.76, "charge": 0.17}, {"atoms": "Si2–O1", "group": "OH₂", "length_ang": 1.777, "bond_order": 0.53, "charge": -0.7, "hydrogen_bonds_accepted": 0, "angle_from_the_leaving_atom": 119}, {"atoms": "Si2–O3", "group": "OH", "length_ang": 1.714, "bond_order": 0.63, "charge": -0.93, "hydrogen_bonds_accepted": 0, "angle_from_the_leaving_atom": 93}, {"atoms": "Si2–Ge4", "group": "GeH₃", "length_ang": 2.394, "bond_order": 0.91, "charge": 0.16, "angle_from_the_leaving_atom": 126}, {"atoms": "Si2–O6", "group": "O(O)", "length_ang": 1.792, "bond_order": 0.53, "charge": -0.53, "hydrogen_bonds_accepted": 1, "angle_from_the_leaving_atom": 76}], "other_changing_bonds": [{"atoms": "Ge5–O6", "length_ang": 2.684, "bond_order": 0.12}, {"atoms": "O6–O7", "length_ang": 1.599, "bond_order": 0.79}, {"atoms": "O12–H30", "length_ang": 1.35, "bond_order": 0.3}, {"atoms": "O14–H30", "length_ang": 1.103, "bond_order": 0.53}]}, {"point": "the products' complex", "molecules": "Ge₂SiH₈O₃ + HSO₄⁻ + H₃O⁺ + 2 H₂O", "free_energy_at_25_C_kJ_per_mol": {"ωB97M-V": -472.1, "PBE0-D3(BJ)": -459.7, "r²SCAN-D4": -460.9, "LC-ωPBE-D3(BJ)": -474.1, "ωB97M-V in C-PCM": -467.1}, "energy_without_thermal_terms_by_ωB97M-V_kJ_per_mol": -537.3, "centre": "Si2", "centre's_charge": 1.55, "centre's_neighbours": [{"atoms": "Si2–Ge5", "group": "GeH₃(O), which leaves", "length_ang": 3.204, "bond_order": 0, "charge": 0.82}, {"atoms": "Si2–O1", "group": "OH", "length_ang": 1.672, "bond_order": 0.68, "charge": -0.86, "hydrogen_bonds_accepted": 1}, {"atoms": "Si2–O3", "group": "OH", "length_ang": 1.634, "bond_order": 0.8, "charge": -0.91, "hydrogen_bonds_accepted": 0}, {"atoms": "Si2–Ge4", "group": "GeH₃", "length_ang": 2.379, "bond_order": 0.91, "charge": 0.16}, {"atoms": "Si2–O6", "group": "O(Ge)", "length_ang": 1.643, "bond_order": 0.74, "charge": -0.95, "hydrogen_bonds_accepted": 1}]}], "barrier": {"at_25_C_kJ_per_mol": {"ωB97M-V": 78.9, "PBE0-D3(BJ)": 68.2, "r²SCAN-D4": 54.1, "LC-ωPBE-D3(BJ)": 89.6, "ωB97M-V in C-PCM": 79.8}, "range_over_the_methods_kJ_per_mol": 35.5, "that_range_as_percent_of_ωB97M-V's_barrier": 45, "by_ωB97M-V_it_runs": "from the separate reactants to saddle 2", "its_parts_by_ωB97M-V_kJ_per_mol": {"energy_in_a_vacuum": -2.4, "the_continuum": 32.3, "zero_point_energy": -3.8, "thermal_enthalpy": 1.0, "minus_T_times_entropy": 51.7}, "the_same_rise_by_the_structures'_B3LYP-D4_kJ_per_mol": 63.7}, "rates": [{"celsius": 25, "barrier_by_ωB97M-V_kJ_per_mol": 78.9, "log10_of_the_rate_per_second_with_1_mol_per_L_of_etchant_with_its_parts_together": {"ωB97M-V": -1.0, "PBE0-D3(BJ)": 0.8, "r²SCAN-D4": 3.3, "LC-ωPBE-D3(BJ)": -2.9, "ωB97M-V in C-PCM": -1.2}}, {"celsius": 80, "barrier_by_ωB97M-V_kJ_per_mol": 89.4, "log10_of_the_rate_per_second_with_1_mol_per_L_of_etchant_with_its_parts_together": {"ωB97M-V": -0.4, "PBE0-D3(BJ)": 1.2, "r²SCAN-D4": 3.4, "LC-ωPBE-D3(BJ)": -1.9, "ωB97M-V in C-PCM": -0.5}}, {"celsius": 130, "barrier_by_ωB97M-V_kJ_per_mol": 99.0, "log10_of_the_rate_per_second_with_1_mol_per_L_of_etchant_with_its_parts_together": {"ωB97M-V": 0.1, "PBE0-D3(BJ)": 1.5, "r²SCAN-D4": 3.5, "LC-ωPBE-D3(BJ)": -1.3, "ωB97M-V in C-PCM": 0.0}}], "net_reaction": {"about": "That bond's reaction with the neutral reagent, between separate molecules in the continuum with no explicit water, each at 1 mol/L but for water, which is pure. The path's own products may differ from these, as by taking up water. Against eight measured equilibria, ωB97M-V's net reactions are 28 kJ/mol (109%) too favourable for the four in which HF replaces a borate's OH, and 6 (47%) off on average for the rest.", "smiles": "O=S(=O)(O)OO + O[Si](O)([GeH3])[GeH3] >> O=S(=O)(O)O + O[Si](O)([GeH3])[O][GeH3]", "free_energy_at_25_C_kJ_per_mol": {"ωB97M-V": -492.3, "PBE0-D3(BJ)": -471.3, "r²SCAN-D4": -476.5, "LC-ωPBE-D3(BJ)": -489.1, "CCSD(T)": -496.7, "ωB97M-V in C-PCM": -488.6}, "energy_without_thermal_terms_by_ωB97M-V_kJ_per_mol": -496.8}, "other_saddles_or_held_points": {"about": "These are the structures' own B3LYP-D4 energies, with no thermal terms, above the reactants' complex. None is on the paths above.", "list": [{"between": ["the reactants' complex", "the products' complex"], "is_a_saddle": true, "energy_kJ_per_mol": 86.7, "changing_bonds_ang": ["Si–Ge 2.48", "Si–O 2.06", "Ge–O 2.74", "O–O 1.63", "O–H 1.03", "O–H 1.09", "O–H 1.53", "O–H 1.38"]}, {"between": ["the reactants' complex", "a side reaction's product"], "is_a_saddle": true, "energy_kJ_per_mol": 89.1, "changing_bonds_ang": ["Si–Ge 2.42", "Si–O 2.06", "Ge–O 2.92", "O–O 1.46", "O–H 1.18", "O–H 1.25"]}]}, "starts_in_the_search": 12126, "series": ["Si–GeH₃, with OH or GeH₃ on the centre, in which what changes is the number of GeH₃ groups on the centre", "Si(GeH₃)–GeH₃, with H or OH on the centre, in which what changes is the number of OH groups on the centre", "Si(GeH₃)–GeH₃, with OH or F on the centre, in which what changes is the number of F groups on the centre", "M(OH)₂ with two M′H₃ groups, one of which leaves, in which what changes is the elements M and M′", "Si(GeH₃)(OH)₂–GeH₃ with each etchant"], "structures_ang": {"the separate cluster": ["O -1.335 -1.035 1.150", "Si -0.541 0.064 0.185", "O -1.574 1.255 -0.349", "Ge 1.015 1.164 1.622", "Ge 0.428 -1.064 -1.697", "H -1.884 -1.717 0.731", "H -2.167 1.060 -1.092", "H 0.290 1.842 2.804", "H 2.030 0.153 2.190", "H 1.793 2.245 0.845", "H 1.190 -0.071 -2.600", "H 1.421 -2.152 -1.238", "H -0.665 -1.744 -2.552"], "the reactants' complex": ["O -0.658 1.055 0.921", "Si -0.098 1.518 -0.578", "O 1.031 0.418 -1.121", "Ge 1.081 3.594 -0.443", "Ge -2.034 1.476 -1.987", "O 3.103 -0.457 0.330", "O 2.295 -1.536 0.829", "S 1.880 -1.290 2.417", "O 0.905 -2.371 2.539", "O 1.314 0.049 2.491", "O 3.079 -1.463 3.202", "O -2.616 -0.788 1.170", "O -0.025 -2.044 -1.636", "O -1.017 -2.662 0.712", "H 0.017 0.729 1.565", "H 0.692 -0.481 -1.368", "H 1.588 4.028 -1.833", "H 2.297 3.464 0.500", "H 0.161 4.704 0.103", "H -2.530 0.022 -2.149", "H -1.709 2.035 -3.387", "H -3.180 2.314 -1.383", "H 2.427 0.008 -0.242", "H -0.292 -2.566 1.396", "H -1.991 -0.022 1.084", "H -3.261 -0.682 0.451", "H -0.732 -1.989 -2.300", "H 0.611 -2.690 -1.985", "H -0.612 -2.466 -0.195", "H -1.728 -1.906 0.899"], "saddle 1": ["O -0.054 -0.058 -3.285", "Si -0.110 -0.230 -1.467", "O -0.534 -1.814 -1.575", "Ge -1.800 1.432 -1.085", "Ge 2.169 0.307 -0.949", "O -0.371 -0.544 0.854", "O 0.675 -1.378 1.386", "S 0.017 -2.827 1.891", "O 1.229 -3.498 2.299", "O -0.634 -3.372 0.708", "O -0.911 -2.498 2.960", "O -0.462 -0.319 4.694", "O -0.393 1.325 2.555", "O 0.616 2.159 -4.240", "H 0.219 0.867 -3.706", "H -0.607 -2.363 -0.763", "H -1.140 2.713 -0.541", "H -2.518 1.767 -2.407", "H -2.836 0.938 -0.059", "H 3.053 -0.957 -0.945", "H 2.706 1.266 -2.035", "H 2.288 1.008 0.416", "H -0.372 0.256 1.522", "H 0.345 -0.779 -3.806", "H -0.640 -1.142 4.190", "H -1.224 -0.214 5.285", "H 0.444 1.815 2.549", "H -0.404 0.819 3.412", "H -0.101 2.809 -4.152", "H 1.349 2.512 -3.707"], "intermediate 1": ["O -0.041 -0.031 -3.146", "Si -0.091 -0.347 -1.119", "O -0.369 -1.923 -1.568", "Ge -1.899 1.242 -1.095", "Ge 2.197 0.351 -0.946", "O -0.367 -0.579 0.677", "O 0.604 -1.510 1.259", "S -0.183 -2.840 1.860", "O -0.864 -3.440 0.722", "O -1.100 -2.343 2.876", "O 0.955 -3.576 2.364", "O -0.429 -0.187 4.435", "O -0.127 1.263 2.449", "O 0.614 2.378 -3.981", "H 0.240 0.876 -3.483", "H -0.578 -2.537 -0.834", "H -1.460 2.563 -1.763", "H -3.079 0.675 -1.916", "H -2.418 1.576 0.318", "H 3.148 -0.719 -1.530", "H 2.449 1.655 -1.735", "H 2.621 0.614 0.516", "H -0.236 0.595 1.679", "H 0.437 -0.700 -3.665", "H -0.703 -1.031 3.999", "H -1.176 0.080 4.994", "H 0.787 1.600 2.415", "H -0.248 0.693 3.350", "H -0.088 2.960 -3.645", "H 1.406 2.643 -3.485"], "saddle 2": ["O -0.445 1.936 -0.419", "Si -0.752 0.742 0.860", "O -1.795 1.824 1.684", "Ge 0.904 0.711 2.588", "Ge -2.538 -0.925 0.513", "O 0.021 -0.499 -0.177", "O 1.578 -0.278 -0.462", "S 1.812 -0.052 -2.032", "O 1.027 1.130 -2.405", "O 1.331 -1.251 -2.726", "O 3.246 0.138 -2.097", "O 0.540 -3.069 0.514", "O -0.779 4.441 -0.121", "O 1.439 -3.638 -1.691", "H -0.570 2.950 -0.294", "H -2.613 2.090 1.235", "H 1.649 -0.639 2.667", "H 0.294 0.982 3.982", "H 1.974 1.804 2.354", "H -3.785 -0.120 0.071", "H -2.855 -1.546 1.895", "H -2.351 -2.086 -0.484", "H 0.109 1.708 -1.227", "H 0.287 -2.120 0.373", "H -0.288 -3.534 0.718", "H 0.844 -4.229 -2.187", "H -0.247 4.785 0.616", "H -0.480 4.939 -0.899", "H 1.432 -2.740 -2.158", "H 1.010 -3.452 -0.692"], "the products' complex": ["O -1.290 1.467 0.880", "Si 0.281 1.721 0.369", "O 1.366 1.153 1.450", "Ge 0.682 4.040 0.019", "Ge -0.569 0.783 -2.574", "O 0.392 0.810 -0.994", "O 2.410 -0.879 -1.041", "S 2.086 -2.120 -0.102", "O 1.726 -1.545 1.209", "O 3.320 -2.875 -0.080", "O 0.964 -2.836 -0.705", "O -2.212 -0.989 1.141", "O -1.718 -2.387 -0.912", "O -0.498 -1.987 2.731", "H -1.638 2.013 1.604", "H 1.536 0.180 1.471", "H 2.119 4.261 -0.492", "H 0.496 4.831 1.328", "H -0.304 4.591 -1.029", "H 0.028 -0.416 -3.312", "H -0.290 2.131 -3.248", "H -2.035 0.596 -2.174", "H 1.639 -0.230 -1.063", "H 0.332 -1.935 2.198", "H -2.051 -1.507 0.256", "H -1.907 -0.040 1.007", "H -1.929 -1.985 -1.769", "H -0.738 -2.502 -0.898", "H -1.558 -1.410 1.826", "H -0.641 -2.931 2.904"]}, "run_times": ["search by a learned potential (OrbMol-v2) plus a model of solvation, 3 runs (30 atoms): 418 to 767 s each on 32 vCPUs (AMD EPYC, Intel Xeon).", "convergence of saddles, with the descents to their ends, by B3LYP-D4 in C-PCM water, in PySCF, 6 runs (30 atoms): 1,181 to 2,359 s each on 16 vCPUs (AMD EPYC, Intel Xeon).", "relaxation of the lowest candidates by B3LYP-D4 in C-PCM water, in PySCF, 4 runs (30 atoms): 494 to 1,081 s each on 16 vCPUs (AMD EPYC, Intel Xeon).", "vibrations by B3LYP-D4 in C-PCM water, in PySCF, 6 runs (30 atoms): 1,013 to 1,847 s each on 32 vCPUs (AMD EPYC, Intel Xeon).", "def2-TZVPD single points in PySCF, in four functionals in SMD water, and in ωB97M-V also in C-PCM and a vacuum, 8 runs (30 atoms): 1,090 to 1,557 s each on 8 vCPUs (AMD EPYC, Intel Xeon).", "search by a learned potential (OrbMol-v2) plus a model of solvation, 5 runs (13 to 17 atoms): 92 to 750 s each on 16 vCPUs (AMD EPYC, Intel Xeon).", "relaxation of the lowest candidates by B3LYP-D4 in C-PCM water, in PySCF, 4 runs (7 to 14 atoms): 51 to 197 s each on 4 vCPUs (AMD EPYC).", "vibrations by B3LYP-D4 in C-PCM water, in PySCF, 4 runs (13 to 17 atoms): 135 to 293 s each on 16 vCPUs (AMD EPYC, Intel Xeon).", "relaxation of the lowest candidates by B3LYP-D4 in C-PCM water, in PySCF, 2 runs (17 atoms): 199 to 1,300 s each on 8 vCPUs (AMD EPYC).", "def2-TZVPD single points in PySCF, in four functionals in SMD water, and in ωB97M-V also in C-PCM and a vacuum, 6 runs (7 to 17 atoms): 83 to 347 s each on 4 vCPUs (AMD EPYC, Intel Xeon).", "search by a learned potential (OrbMol-v2) plus a model of solvation, 2 runs (7 to 8 atoms): 141 to 193 s each on 4 vCPUs (AMD EPYC).", "vibrations by B3LYP-D4 in C-PCM water, in PySCF, 2 runs (7 to 8 atoms): 86 to 151 s each on 4 vCPUs (AMD EPYC)."]}